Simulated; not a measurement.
{"formula": "Ca(SH)I", "space_group": "P6_3mc", "property": "orbital make-up of the electronic states", "method": {"name": "r²SCAN+rVV10, with Löwdin's projections of the states", "program": "our DFT code", "known_error": "In our tests on 61 crystals, our DFT code and VASP agreed within 0.05 eV on a centre and 1 point on a share nine times in ten, but another choice of orbitals often changes a share by 10 to 60% of itself, and typically moves a centre by 0.1 eV, or by 0.3 for an early metal's d and 0.7 for a metal's p."}, "notes": ["Our DFT code projects the states on free atoms' orbitals, made orthogonal by Löwdin's method, and our own script averages over energy, so counts and shares are approximate.", "A shell's centre is the mean energy of the middle 80% of its filled states, over all its element's atoms, and its marks are the means around their 10% and 90% points. Its count includes its share of the bonds, so a formally empty shell has one too.", "Energies are from the valence-band top, and states are counted down to −12 eV, or −17 for S 3p and I 5p. A shell may have gaps between its marks, so its centre is a mean and needn't be a level. Weight in a distant band can pull a mark far out, and the centre too.", "The shares of the highest filled and the lowest empty state are means over any states that are degenerate with them. Those within 0.3 eV can differ, since a flatter band nearby can outweigh that state.", "The rest of the states lies in shells that aren't named, such as most elements' outer s, or in no orbital, as between the atoms. Most metals' empty p shells aren't projected on, so their neighbours' counts and shares take in part of that weight.", "The empty d shell of Ca is projected on for the shares, and not for the counts.", "The d shell of Ca is wide enough to take in part of the neighbours' states, so its weight in the filled states can be too high.", "These states are calculated without spin–orbit coupling, which would split I 5p.", "The remaining notes are on the crystal's structure and ground state.", "The gap in r²SCAN+rVV10 is typically 20 to 30% too narrow, by our tests.", "With spin–orbit coupling a gap in r²SCAN+rVV10 is usually too narrow, so it needn't be nearer the real one than the gap without."], "values": {"filled_shells": {"H 1s": {"electrons_per_atom": 0.5, "centre_eV": -4.43, "lower_mark_eV": -4.6, "upper_mark_eV": -3.8}, "S 3p": {"electrons_per_atom": 5.0, "centre_eV": -1.82, "lower_mark_eV": null, "upper_mark_eV": -0.5}, "I 5p": {"electrons_per_atom": 5.7, "centre_eV": -1.09, "lower_mark_eV": -2.0, "upper_mark_eV": -0.4}}, "shares_within_0.3_eV_of_the_valence_band_top_percent": {"I 5p": 71, "S 3p": 26, "Ca 3d": 2, "the rest": 1}, "shares_within_0.3_eV_of_the_conduction_band_bottom_percent": {"Ca 3d": 68, "H 1s": 9, "S 3p": 3, "I 5p": 1, "the rest": 19}, "shares_of_the_highest_filled_state_percent": {"I 5p": 73, "S 3p": 26, "the rest": 1}, "shares_of_the_lowest_empty_state_percent": {"Ca 3d": 68, "H 1s": 8, "S 3p": 3, "the rest": 21}}, "structure": {"cell": {"a": 4.449, "c": 12.577}, "sites": [["Ca", "2b", "1/3", "2/3", 0], ["H", "2a", 0, 0, 0.1948], ["S", "2a", 0, 0, 0.088], ["I", "2b", "1/3", "2/3", 0.3472]], "relaxed_in": "r²SCAN+rVV10", "starting_structure": "a calculated one, made by putting other elements into a structure from the Materials Project or the Crystallography Open Database and relaxing it with the learned potential PET-OMat"}, "ground_state": {"method": "r²SCAN+rVV10", "program": "our DFT code", "energy_above_hull_meV_per_atom": 15, "magnetic_order": "none"}, "notes_on_the_results": {"notes": ["Part of S 3p lies far down, among the s bands, which pull its lower mark down to −4.5 eV, so that isn't given as a value."]}, "run_times": {"this_property": ["Our DFT code, r²SCAN+rVV10 single point with density of states, 2 runs (8 atoms, 147 k-points, 1,125-point k-mesh for the density of states): 14 to 16 s each on 16 vCPUs (Intel Xeon).", "Of these, the runs added for the analysis of the shells (methods run: r²SCAN+rVV10) used 3.7 vCPU-minutes.", "Of these, the runs added for the analysis of the band edges (methods run: r²SCAN+rVV10) used 4.3 vCPU-minutes.", "A calculation may also rest on runs that weren't added for it."]}}